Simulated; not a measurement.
{"formula": "AuGe2Te2", "space_group": "C2/c", "property": "optical response and colour of a metal", "method": {"name": "r²SCAN+rVV10", "program": "dft", "known_error": "In our tests on 21 metals, its reflectance near 633 nm missed the measured one by 4 percentage points in the median, but by 19 to 28 in copper, TiN and AuAl₂, and in an earlier test by 38 in VN."}, "notes": ["The spectrum is that of independent particles, without local fields or spin–orbit coupling. The free electrons' damping isn't calculated, but taken as 0.1 eV. The transitions between bands are smeared by 0.1 eV, and their lifetimes, which would smooth peaks and dips, are left out.", "A reflectance is a flat surface's at normal incidence, and the colour is that of its mirror reflection in daylight. They and ε are means over polarisations. The film is free-standing and has that mean ε, and the sunlight is AM1.5G. The sphere is far smaller than the wavelength, and a value for a range is a mean over photon energy. The dip is the lowest clear local minimum from 390 to 750 nm, and its place is only rough.", "r²SCAN+rVV10 puts the filled d bands of Au too high, so any transitions from them begin too low, in a true metal by some tenths of an eV.", "The lowest plasmon is taken as the first energy at which ε₁ rises through zero with an ε₂ under 2, or under 5 if that zero is sharp. The strongest peak of energy loss can lie far higher. Over 8 eV ε₁ often grazes zero, so the plasmon can be many eV wide, and another zero could have counted. Its energy hasn't been tested against measurement."], "structure": {"cell": {"a": 11.929, "b": 5.95, "c": 7.762, "beta": 111.28}, "sites": [["Au", "4e", 0, 0.1795, 0.25], ["Ge", "8f", 0.1096, 0.105, 0.6127], ["Te", "8f", 0.1653, 0.4613, 0.8438]], "relaxed_in": "r²SCAN+rVV10", "starting_structure": "a calculated one from the Alexandria database"}, "values": {"unscreened_plasma_energy_of_free_electrons_eV": 3.27, "least_unscreened_plasma_energy_over_polarisations_eV": 2.78, "polarisation_of_plasmon_and_onset": "in the direction in which the crystal conducts best", "lowest_plasmon_eV": 15.92, "interband_onset_eV": null, "reflectance_percent": {"450 nm": 52, "550 nm": 51, "633 nm": 49, "650 nm": 49}, "permittivity_at_633_nm": {"ε1": 8.5, "ε2": 21}, "dip_in_reflectance": {"wavelength_nm": 720, "reflectance_percent": 47}, "interband_ε2": {"0.5 eV": 36, "0.75 eV": 28, "1 eV": 22, "1.25 eV": 20, "1.5 eV": 19, "2 eV": 21, "3 eV": 17, "5 eV": 8.0}, "colour_CIELAB": {"L*": 76, "a*": -1, "b*": -2, "C*": 2}, "sunlight_absorbed_by_an_opaque_piece_percent": 48, "daylight_through_a_10_nm_film_percent": 21, "width_of_hyperbolic_range_eV": 0.0, "absorption_of_a_small_sphere_in_water_um2_per_um3": {"400 to 700 nm": 12, "700 to 1350 nm": 5.6}, "mean_interband_ε2_from_800_to_2500_nm": 24}, "ground_state": {"method": "r²SCAN+rVV10", "program": "dft", "energy_above_hull_meV_per_atom": 111, "magnetic_order": "none"}, "notes_on_the_results": {"notes": ["The free electrons' plasma energy is 3.27 eV (3.6 at 35° from a, 3.3 along b and 2.8 at 14° from c). The plasmon is given for light polarised in the direction in which the crystal conducts best. That polarisation's ε₁ first rises through zero at 0.85 eV, but with an ε₂ of 31 that is too damped to count as a plasmon. The lowest zero that is sharp, or has little loss, is the plasmon at 15.92 eV.", "For light polarised in the direction in which the crystal conducts best, the ε₂ of the transitions between bands is already over 1 at 0.3 eV, the lowest energy that is looked at, so no onset is given. A clear window, in which it stays under 1 just above the plasmon, is looked for only where the plasmon lies under 5 eV.", "At 633 nm, depending on the polarisation, the reflectance runs from 43 to 53%, a contrast of 9 points by the unrounded values.", "The absorption of a small sphere of it in water has no strong, clear peak between 0.5 and 5 eV, but rises to 64 μm² per μm³ by 5 eV. The sphere's plasmon needs ε₁ near −3.5 and a small ε₂.", "From 2.51 eV to 3.95 eV, ε₁ is negative for one polarisation and positive for another, and that is the widest of several such stretches. But to count as hyperbolic it has to be larger in size than ε₂ in both, and no such range is 0.05 eV wide. Within that stretch it comes nearest at 2.80 eV, where ε is −4.1 + 20i at 48° from a and 3.4 + 16i at 27° from c."]}, "run_times": {"this_property": ["r²SCAN+rVV10 single point with independent-particle optics (10 atoms, 240 k-points, 151 bands, k·p interpolation between the k-points): 53 s on 16 vCPUs (AMD EPYC)."]}}